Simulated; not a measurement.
{"formula": "Bi2SeS2", "space_group": "Immm", "property": "infrared spectrum", "method": {"name": "r²SCAN+rVV10, from the harmonic vibrations at Γ and the Born charges, with the response to a field in r²SCAN", "program": "dft", "known_error": "In our tests of r²SCAN on 200 measured infrared and Raman lines of 41 crystals, half of the frequencies were within 1.6% and nine in ten within 7%, soft ones worst, but no intensity was compared with a measurement."}, "notes": ["By symmetry, the optical modes are 2Ag + 2B2g + 2B3g, seen in Raman spectra alone; and 2B1u + 2B2u + 2B3u, seen in infrared spectra alone.", "Only a few kinds of bond are examined in naming a mode's motion, so it may also stretch others.", "The lines are at their harmonic, transverse frequencies, and a negative one is imaginary. Stability away from Γ wasn't calculated. Intensities are areas, averaged over directions and for a mole of the formula as it's written. A relative one has the largest as 100, and is null where symmetry forbids the line. Brackets give the direction of the field that is absorbed. Only the main shares of the kinetic energy are given.", "The remaining notes are on the crystal's structure and ground state.", "The ground state's two gaps alone don't show whether spin–orbit coupling has inverted the bands.", "Without spin–orbit coupling, the gap in r²SCAN+rVV10 of a compound of Pb, Bi or Po can be far wider than the real one, as it is in PbTe and Bi₂Te₃.", "With spin–orbit coupling a gap in r²SCAN+rVV10 is usually too narrow, unless the bands are inverted, so it needn't be nearer the real one than the gap without."], "caution": "Some of these results are doubtful; see the notes after them.", "values": {"infrared_active_lines": 6, "strongest_line_cm-1": 68, "its_intensity_km_per_mol": 2894, "total_intensity_km_per_mol": 6119, "highest_polar_longitudinal_frequency_cm-1": 263, "lines": [{"frequency_cm-1": -6, "symmetry": "B2u (∥ b)", "relative_intensity": 3, "raman_active": false, "kinetic_energy": "Se 83%"}, {"frequency_cm-1": 26, "symmetry": "B3u (∥ a)", "relative_intensity": 71, "raman_active": false, "kinetic_energy": "Se 40%, S 34%, Bi 26%", "motion": "stretches Bi–Se"}, {"frequency_cm-1": 49, "symmetry": "B3g", "relative_intensity": null, "raman_active": true, "kinetic_energy": "Bi 100%"}, {"frequency_cm-1": 54, "symmetry": "B2g", "relative_intensity": null, "raman_active": true, "kinetic_energy": "Bi 99%"}, {"frequency_cm-1": 68, "symmetry": "B2u (∥ b)", "relative_intensity": 100, "raman_active": false, "kinetic_energy": "S 79%, Bi 18%", "motion": "stretches Bi–S"}, {"frequency_cm-1": 102, "symmetry": "Ag", "relative_intensity": null, "raman_active": true, "kinetic_energy": "Bi 89%"}, {"frequency_cm-1": 125, "symmetry": "B1u (∥ c)", "relative_intensity": 29, "raman_active": false, "kinetic_energy": "Se 65%, Bi 23%", "motion": "stretches Bi–Se"}, {"frequency_cm-1": 172, "symmetry": "B3u (∥ a)", "relative_intensity": 3, "raman_active": false, "kinetic_energy": "S 54%, Se 46%", "motion": "stretches Bi–Se and Bi–S"}, {"frequency_cm-1": 177, "symmetry": "B2g", "relative_intensity": null, "raman_active": true, "kinetic_energy": "S 99%", "motion": "stretches Bi–S"}, {"frequency_cm-1": 201, "symmetry": "B3g", "relative_intensity": null, "raman_active": true, "kinetic_energy": "S 100%", "motion": "stretches Bi–S"}, {"frequency_cm-1": 214, "symmetry": "Ag", "relative_intensity": null, "raman_active": true, "kinetic_energy": "S 89%", "motion": "stretches Bi–S"}, {"frequency_cm-1": 215, "symmetry": "B1u (∥ c)", "relative_intensity": 5, "raman_active": false, "kinetic_energy": "S 77%, Se 21%"}]}, "structure": {"cell": {"a": 4.083, "b": 5.559, "c": 12.976}, "sites": [["Bi", "4i", 0, 0, 0.1607], ["Se", "2b", 0, 0.5, 0.5], ["S", "4j", 0.5, 0, 0.3082]], "relaxed_in": "r²SCAN+rVV10", "starting_structure": "a calculated one from the Alexandria database"}, "ground_state": {"method": "r²SCAN+rVV10", "program": "dft", "energy_above_hull_meV_per_atom": 81, "magnetic_order": "none"}, "notes_on_the_results": {"notes": ["The Born charges, as means over directions and each element's atoms, are 6.42 for Bi, −3.91 for Se and −4.47 for S. A line's dipole needn't follow from the mean Born charges, since their principal values run from 5.14 to 7.50 for Bi, from −6.33 to −0.24 for Se and from −6.51 to −2.56 for S.", "The lowest vibration at Γ, at 6i cm⁻¹, is too near zero to tell whether the crystal would distort.", "Spin–orbit coupling more than halves the gap in r²SCAN+rVV10, so these values, which leave it out, may be far off.", "The remaining notes are on the crystal's structure and ground state.", "Another structure of this formula, one built by analogy with a form of Bi₂Te₂Se, in space group R-3m, lies 39 meV per atom below the crystal."]}, "run_times": {"this_property": ["r²SCAN+rVV10 finite-difference Γ-point phonons with their ground state, 2 runs (5 atoms): 24 s (160 k-points) and 70 s (576 k-points) on 16 vCPUs (AMD EPYC).", "r²SCAN DFPT permittivity and Born charges with their ground state (5 atoms, 160 k-points, 1,960-point k-mesh for the density and further k-points of its own for the field's response): 86 s on 16 vCPUs (AMD EPYC).", "Together these used 48 vCPU-minutes."]}}